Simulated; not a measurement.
{"formula": "Sr2PaCl8", "space_group": "C2/m", "property": "band gap", "method": {"name": "HSE06, without phonons or spin–orbit coupling", "program": "dft", "known_error": "We have no test on such magnets, and in our tests on four magnetic dioxides of actinides HSE06 missed the measured gap by 0.3 eV on average."}, "notes": ["Spin–orbit coupling, which is left out, splits a partly filled f shell, and may change this gap markedly.", "Coordinates of k are in the reciprocal axes of the conventional cell.", "The remaining notes are on the crystal's structure and ground state.", "Few compounds of Pa have been made, so a missing competing phase is likelier than usual.", "A partly filled 5f shell has several states in r²SCAN, and a calculation can end in one that is up to 0.1 eV per atom above the lowest, with another gap and another ranking of the magnetic orders.", "r²SCAN puts the filled 5f levels of protactinium too high and the empty ones too low, so the real gap may be much wider than r²SCAN's, as it was by 1.5 to 2 eV in our tests of three dioxides.", "r²SCAN+rVV10 can choose the wrong magnetic order, or give one to a crystal that really has none."], "caution": "The crystal's structure or ground state is in some doubt; see the notes after the results.", "structure": {"cell": {"a": 12.327, "b": 9.432, "c": 5.914, "beta": 108.96}, "sites": [["Sr", "4i", 0.3469, 0, 0.6278], ["Pa", "2a", 0, 0, 0], ["Cl", "4i", 0.1283, 0, 0.7276], ["Cl", "4i", 0.4085, 0, 0.1877], ["Cl", "8j", 0.1481, 0.1936, 0.2515]], "relaxed_in": "r²SCAN+rVV10", "starting_structure": "a calculated one from the Alexandria database"}, "values": {"band_gap_eV": 3.32, "gap_type": "direct", "valence_top_at": "zone-boundary point k = (1, 0, 0)", "conduction_bottom_at": "zone-boundary point k = (1, 0, 0)", "least_direct_gap_eV": 3.32, "band_gap_with_spin_orbit_eV": null}, "ground_state": {"method": "r²SCAN+rVV10", "program": "dft", "energy_above_hull_meV_per_atom": 55, "band_gap_eV": 1.18, "band_gap_with_spin_orbit_eV": 0.98, "magnetic_order": "ferromagnetic", "kind_of_order_is_decided_in_this_method": false}, "notes_on_the_results": {"notes": ["Both edges belong to the majority spin.", "The valence bands are as high at the zone-boundary point k = (0.5, 0.5, 0), to within 0.01 eV.", "HSE06 with spin–orbit coupling isn't set up here for magnets. The change that the coupling makes in r²SCAN+rVV10 would leave a gap of 3.11 eV, but what it does to this partly filled shell there needn't hold in HSE06.", "The remaining notes are on the crystal's structure and ground state.", "The ground state's moments on protactinium are the spins alone, without the orbital moments that spin–orbit coupling brings. The real moments on protactinium, and their order, may be quite different, or they may vanish.", "The magnetic order is undecided, since the lowest states are too close to rank with confidence.", "The gap depends on the order: in r²SCAN+rVV10 and on the same k-points, another state, with opposed spins and no net moment, has a gap that is 0.07 eV wider."]}, "run_times": {"this_property": ["HSE06 single point with band energies, 2 runs (11 atoms, 30 k-points, bands at 4 k-points, spin-polarised): 5.8 to 7.7 min each on 16 vCPUs (Intel Xeon).", "PBEsol+U single point, 2 runs (11 atoms, 9 k-points, spin-polarised): 8 to 11 s each on 4 vCPUs.", "PBEsol+U search for the lowest filling of the orbitals (11 atoms, 9 k-points, spin-polarised, light settings): 32 s on 4 vCPUs (Intel Xeon).", "Together these used 3.7 vCPU-hours."]}}